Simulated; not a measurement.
{"formula": "SrRh2SnBi", "space_group": "P4/nmm", "property": "plasma frequency and Fermi velocity", "method": {"name": "r²SCAN", "program": "The DFT code and BoltzTraP2 26.3.1", "known_error": "In our tests on 28 metals, its plasma frequencies missed the measured ones by 13% in the median and were mostly too high, most of all in the magnets Fe and FeSn, at 1.7 and 2.6 times the measured."}, "notes": ["BoltzTraP2 interpolated the bands from 1440 irreducible k-points. The sums over the Fermi surface are at 300 K, without spin–orbit coupling. The plasma frequency is Drude's, unscreened. All electrons are taken to have one mean free path λ, which isn't calculated. Correlations that make electrons heavier are left out."], "structure": {"origin_choice": 2, "cell": {"a": 4.523, "c": 11.211}, "sites": [["Sr", "2c", 0.25, 0.25, 0.2539], ["Rh", "2a", 0.75, 0.25, 0], ["Rh", "2c", 0.25, 0.25, 0.6251], ["Sn", "2b", 0.75, 0.25, 0.5], ["Bi", "2c", 0.25, 0.25, 0.8668]], "relaxed_in": "r²SCAN", "starting_structure": "a calculated one from the Open Quantum Materials Database"}, "values": {"plasma_frequency_eV": 3.79, "rms_fermi_velocity_1e5_m_per_s": 4.45, "resistivity_times_mean_free_path_1e-16_ohm_m2": 16.4, "lowest_plasma_frequency_eV": 2.83, "highest_plasma_frequency_eV": 4.18, "resistivity_times_mean_free_path_along_best_axis_1e-16_ohm_m2": 13.5, "resistivity_times_mean_free_path_along_worst_axis_1e-16_ohm_m2": 28.6}, "ground_state": {"method": "r²SCAN", "program": "dft", "energy_above_hull_meV_per_atom": 56, "magnetic_order": "none"}, "notes_on_the_results": {"notes": ["The plasma frequency is 4.18 eV in the ab plane and 2.83 along c, with a root mean square of 3.79. On their own k-mesh, these sums have 0.63 states per eV and atom at the Fermi level.", "The resistivity times λ is 13.5 × 10⁻¹⁶ Ω m² in the ab plane and 28.6 along c, with a harmonic mean of 16.4."]}, "run_times": {"this_property": ["r²SCAN single point with band energies (10 atoms, 196 k-points, bands at 42 k-points): 14 s on 4 vCPUs (AMD EPYC).", "r²SCAN single point with band energies, 10 runs (10 atoms, 196 k-points): from 10 s (bands at 105 k-points) to 41 s (bands at 320 k-points) on 16 vCPUs (AMD EPYC), summing to 3.0 min.", "BoltzTraP2, band interpolation and Boltzmann transport, 5 runs (10 atoms, 9 bands): from 3 s (42 irreducible k-points) to 18 s (1,440 irreducible k-points) on 4 vCPUs (AMD EPYC), summing to 37 s.", "Together these used 51 vCPU-minutes."]}}